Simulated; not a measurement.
{"title": "HF splitting its H–F bond, from starts over GaF and O, on bare β-Ga₂O₃(010) (after 1 HF)", "sort": "a cation's further halogenation", "process": "chemical etching, by neutral molecules or atoms in a vacuum, with no ions, light or solvent", "equation": "*GaF + HF(g) → *GaF–F + H (on 1 O), where F123 is shared with Ga108", "notation": "A star marks an atom that is bound to the rest of the solid, a dot a dangling bond, and (g) one molecule or atom in the gas. A cation is written with every halogen that touches it, shared ones included, and without its other anions, so that isn't its valence.", "surface": "bare β-Ga₂O₃(010). The surface had already been through *Ga + *O + HF(g) → *Ga–F + *O–H. Each earlier step gave the lowest such product that a search found, whatever its barrier.", "molecules": ["HF, hydrogen fluoride"], "series": [{"series": "A molecule parts over two of the surface's atoms (the etchant: HF; the proton's relay: none; the earlier steps: 1 × HF on one cation; the atoms to which its halves are drawn: a cation and O)", "what_changes": "the surface and its site", "here": "bare β-Ga₂O₃(010); Ga and O"}, {"series": "A molecule parts over two of the surface's atoms (the etchant: HF; the proton's relay: none; the surface: bare β-Ga₂O₃(010); the atoms to which its halves are drawn: Ga and O; the earlier steps' gas: HF)", "what_changes": "the number of earlier steps on that atom", "here": "1"}, {"series": "A molecule parts over two of the surface's atoms (the etchant: HX; the proton's relay: none; the surface: bare β-Ga₂O₃(010); the earlier steps: 1 × HX on one Ga; the atoms to which its halves are drawn: Ga and O)", "what_changes": "the halogen X", "here": "F"}], "method": {"slab": "The slab was cut from the bulk crystal, with 6 planes, of which the lowest 2 are held. Its back is bare and relaxed. For this record DFT relaxed all but the 40 held atoms of the slab's 122 (Ga₄₈HO₇₂F), in a periodic cell of 11.59 by 12.21 Å at 104° (1.37 nm²) that is 25 Å high. The cell's sides and the held atoms' places were set beforehand, with our DFT code, another plane-wave PAW code.", "dft": "Plane-wave PAW DFT in VASP 6.6.1, with a cutoff of 500 eV, the Γ point alone, Gaussian smearing of 0.01 eV and a dipole correction. Each gas is one molecule in a box, at the same cutoff. The PAW datasets are VASP's F_GW_new, Ga_d, H_GW and O_GW_new, whose projectors are applied in real space on slabs. Structures were converged on r²SCAN+rVV10's own forces, to 0.03 eV/Å unless a doubt says otherwise, by our optimiser, in which a learned potential only chooses the next point. Each energy is then a single point from a fresh start, with its total moment held at a whole number. Where a closed shell on a slab had orbitals that polarise easily, or a narrow gap, a start with opposed moments was tried too, and a triplet if that won, if the gap was narrow or, in r²SCAN+rVV10, if one atom had filled and empty levels close together. A molecule with a small gap was tried at other total moments. Other methods began from r²SCAN+rVV10's moments, and on a slab kept an open shell's total. The lowest state is given, and that search can miss a lower one. The values in HSE06-D3(BJ), rev-vdW-DF2 and RPBE are such single points on r²SCAN+rVV10's structures, and not those methods' own minima or saddles. RPBE has no dispersion term, so can put a state that dispersion binds, as it does a large adsorbed molecule, far too high. Short launches in RPBE start each run, seed its spins, and print the charges of r²SCAN+rVV10's orbitals, which they then hold still. Their energies and forces, of which VASP can warn, aren't used. HSE06's exact exchange is on VASP's coarser grid (PRECFOCK = Fast), which by an estimate puts about 1% of such cases off by 0.02 to 0.05 eV, or over 10% of a small value.", "search": "Paths were searched with the potential PET-MAD (PET-MAD-S 1.6, learned from r²SCAN without spin), with D3(BJ) added. From 7 choices of reacting atoms it relaxed 80 poses with the bonds half made, tried to climb from 11 of them to saddles, and drove the bonds from 10 other starts, and found 7 paths, repeats included. The choices were of these sorts: over two bonded atoms; over two atoms that aren't bonded. 3 of the lowest paths were then tried in DFT. The record gives one that runs downhill from the gas if there is one, and otherwise the lowest, preferring those without side reactions. Each saddle has a negative curvature in DFT, and was followed down on both sides. A lower path, or another reaction altogether, may exist. Any barrier between the gas and the path's start wasn't searched for in DFT. Beside those counts, a second search from 32 new starts, with another learned potential, offered DFT two further paths. The path that is given came from it.", "zero_point_terms": "They are harmonic, from the vibrations of 8 atoms at and around the reacting bonds, with all the others held. DFT's are from central differences of 0.03 Å, which soften the turning of an X–H, so that a free H₂'s or HF's reads up to about 200i cm⁻¹. "}, "known_errors": ["This sort of step hasn't been checked against measurements. Where 17 saddles from the same search were set against experiments, mostly for small molecules on silicon and metals, r²SCAN+rVV10's energy from the gas was off by 0.38 eV on average (70% of their mean size), and too low in 16. These checks, and any counts of repeated searches, are from calculations in our DFT code, another code. The quickest 26 of 28 steps that were searched afresh in both codes had the same sort of outcome, though in one a search found only a part of the path. Their r²SCAN+rVV10 barriers and other energies differed by a mean 0.018 eV (under 2%), and by at most 0.05 eV but for two reaction energies (0.13 and 0.28 eV), whose searches probably found different products. The other 2 weren't compared.", "In a random 44 steps with a whole barrier, a harder search from another seed moved that by a mean 0.04 eV (3%), and lowered no highest saddle by over 0.05 eV, but in two it found only a barrier 0.3 or 0.5 eV (5 or 48%) higher. Of eight with a partial or stray path, it lowered one by 1.05 eV (75% of those barriers' mean). Of 11 with no barrier, it gave a saddle in one. ", "Energies are electronic ones, extrapolated to no smearing, with no zero-point, thermal or entropy terms and no spin–orbit coupling. They hold for this slab and coverage, and the slab's size wasn't varied for this case.", "A surface that earlier steps prepared may not be in its lowest form. "], "doubts": ["Some of these results are doubtful; see the notes after them."], "reacting_bonds": {"mechanism_searched": "The molecule's F goes to Ga. Its H is drawn towards O, but may end elsewhere.", "site_and_mechanism": "over two bonded atoms", "bonds_to_form": ["Ga105–F123"], "bonds_to_break": ["F123–H124"], "pairs_that_the_search_drew_together": ["O119–H124"], "bonds_free_to_break_or_stay": ["Ga105–O119"]}, "outcome": "One saddle was found on the path. On its path the gas has already split at other atoms by the path's start, at -1.66 eV in r²SCAN+rVV10, and the way on to the named cation is uphill.", "values": [{"quantity": "barrier, for a later part of the step", "definition": "The energy of the saddle less that of the path's start.", "eV": {"r²SCAN+rVV10": 0.62, "HSE06-D3(BJ)": 0.62, "rev-vdW-DF2": 0.58, "RPBE": 0.47}, "agreement": "The slab's 3 methods with dispersion span 0.04 eV, or 6% of r²SCAN+rVV10's value.", "zero_point_term_to_add_eV": {"r²SCAN+rVV10": -0.04}}, {"quantity": "saddle's energy from the gas, for a later part of the step", "definition": "The energy of the saddle less that of the reactants apart. It's negative where the saddle lies below the gas's level.", "eV": {"r²SCAN+rVV10": -1.04, "HSE06-D3(BJ)": -0.93, "rev-vdW-DF2": -0.88, "RPBE": -0.69}, "agreement": "The slab's 3 methods with dispersion agree on the sign, and span 0.16 eV, or 15% of r²SCAN+rVV10's value. RPBE, without dispersion, has the same sign as r²SCAN+rVV10.", "zero_point_term_to_add_eV": {"r²SCAN+rVV10": 0.06}}, {"quantity": "reverse barrier, for a part of the step", "definition": "The energy of the saddle less that of the path's end.", "eV": {"r²SCAN+rVV10": 0.15, "HSE06-D3(BJ)": 0.17, "rev-vdW-DF2": 0.15, "RPBE": 0.25}, "agreement": "The slab's 3 methods with dispersion span 0.02 eV, or 13% of r²SCAN+rVV10's value.", "zero_point_term_to_add_eV": {"r²SCAN+rVV10": 0.0}}, {"quantity": "reaction energy", "definition": "The energy of the path's end less that of the reactants apart. It's negative where the step releases energy. The product is the minimum in which this path ends, and may not be the lowest.", "eV": {"r²SCAN+rVV10": -1.18, "HSE06-D3(BJ)": -1.1, "rev-vdW-DF2": -1.03, "RPBE": -0.93}, "agreement": "The slab's 3 methods with dispersion agree on the sign, and span 0.15 eV, or 13% of r²SCAN+rVV10's value. RPBE, without dispersion, has the same sign as r²SCAN+rVV10.", "zero_point_term_to_add_eV": {"r²SCAN+rVV10": 0.06}}, {"quantity": "reaction energy to the lowest product found", "definition": "The energy of the same bond's splitting, to the lowest product of a separate search over sites and conformers, which a learned potential proposed and DFT relaxed. No path to that product was calculated. This case's series take this value. Its route or site: over two bonded atoms. In it Ga105 is bonded to F123, O91, O119, O95 and F121; O119 is bonded to H124, Ga81 and Ga105; F123 is bonded to Ga105; H124 is bonded to O119. The lowest product also has Ga87–F121 and Ga101–F121 formed, which its energy includes.", "eV": {"r²SCAN+rVV10": -1.92, "HSE06-D3(BJ)": -1.68, "rev-vdW-DF2": -1.57, "RPBE": -0.95}, "agreement": "The slab's 3 methods with dispersion agree on the sign, and span 0.35 eV, or 18% of r²SCAN+rVV10's value. RPBE, without dispersion, has the same sign as r²SCAN+rVV10."}], "notes": ["In the potential, 7 of the 7 paths that were found reached the product with no saddle."], "states": {"about": "All of these are r²SCAN+rVV10's, unless a key names another method. An atom's number is its place in the cell, and a bonded neighbour is any atom within about 1.3 times the sum of the covalent radii, which at a saddle can be a mere contact. Energies count from the surface before the step, with any arriving gas far away. An imaginary wavenumber is from DFT's curvature along a direction that the optimiser's model gave, so its size is roughly a lower limit. Stiff vibrations are the harmonic ones above 1300 cm⁻¹, of the atoms around the reacting bonds alone. A slab's gap and edges are those of the whole thin slab at its k-points, surface states and underside included, so they aren't the material's own. Where a molecule has no bound empty level, its LUMO is a state of its box. The dipole is the whole cell's, and is positive where its positive end is on top. Bader's charges are from VASP's smooth valence density, in basins that critic2 found, and in tests lay up to 0.23 e from those of our DFT code (about 6% of Si's, and 10% of H's). ", "in_order": [{"state": "the surface before the step", "is": "a minimum", "lengths_Å": {"Ga105–O119": 1.78}, "bonded_neighbours_Å": {"Ga105": "O119 1.78, O91 1.89, O95 1.95, F121 1.78", "O119": "Ga105 1.78, Ga81 1.79"}, "bader_charges_e": {"Ga105": 1.93, "O119": -1.21}, "gap_eV": {"r²SCAN+rVV10": 1.86, "HSE06-D3(BJ)": 3.04}, "band_edges_from_the_vacuum_eV": {"r²SCAN+rVV10": {"highest_filled": -6.53, "lowest_empty": -4.67}, "HSE06-D3(BJ)": {"highest_filled": -7.33, "lowest_empty": -4.3}}, "dipole_e_Å": -0.12, "angles_deg": {"Ga105–O119–Ga81": 111}}, {"state": "the arriving gas", "is": "a molecule of HF", "lengths_Å": {"F123–H124": 0.92}, "stiff_vibrations_per_cm": [4055], "bonded_neighbours_Å": {"F123": "H124 0.92", "H124": "F123 0.92"}, "bader_charges_e": {"F123": -0.77, "H124": 0.77}, "homo_lumo_gap_eV": {"r²SCAN+rVV10": 9.72, "HSE06-D3(BJ)": 10.73}}, {"state": "the path's start", "is": "a minimum", "energy_eV": -1.66, "lengths_Å": {"Ga105–F123": 3.59, "F123–H124": 3.86, "O119–H124": 1.04, "Ga105–O119": 1.85}, "stiff_vibrations_per_cm": [2444], "bonded_neighbours_Å": {"Ga105": "F121 1.76, O119 1.85, O91 1.89, O118 1.92", "O119": "H124 1.04, Ga105 1.85, Ga81 1.86", "F123": "Ga108 1.78", "H124": "O119 1.04"}, "bader_charges_e": {"Ga105": 1.96, "O119": -1.31, "F123": -0.73, "H124": 0.69, "sum over the atoms from the gas": -0.04}, "gap_eV": {"r²SCAN+rVV10": 1.89, "HSE06-D3(BJ)": 3.08}, "dipole_e_Å": -0.22, "other_bonds_since_the_reactants": "Ga105–O118 and Ga108–F123 formed, and O95–Ga105 parted"}, {"state": "the saddle", "is": "a saddle", "energy_eV": -1.04, "lengths_Å": {"Ga105–F123": 2.16, "F123–H124": 3.55, "O119–H124": 1.06, "Ga105–O119": 1.83}, "angles_deg": {"H124–F123–Ga105": 49, "O119–Ga105–F123": 83}, "stiff_vibrations_per_cm": [2129], "bonded_neighbours_Å": {"Ga105": "F121 1.74, F123 2.16, O119 1.83, O118 1.84", "O119": "H124 1.06, Ga105 1.83, Ga81 1.85", "F123": "Ga108 1.89, Ga105 2.16", "H124": "O119 1.06"}, "bader_charges_e": {"Ga105": 1.98, "O119": -1.31, "F123": -0.75, "H124": 0.69, "sum over the atoms from the gas": -0.06}, "gap_eV": {"r²SCAN+rVV10": 1.85, "HSE06-D3(BJ)": 3.04}, "dipole_e_Å": -0.07, "other_bonds_since_the_reactants": "Ga105–O118 and Ga108–F123 formed, and O91–Ga105 and O95–Ga105 parted"}, {"state": "the path's end", "is": "a minimum", "energy_eV": -1.18, "lengths_Å": {"Ga105–F123": 1.92, "F123–H124": 3.68, "O119–H124": 1.08, "Ga105–O119": 1.83}, "stiff_vibrations_per_cm": [1938], "bonded_neighbours_Å": {"Ga105": "F121 1.73, F123 1.92, O119 1.83, O118 1.84", "O119": "H124 1.08, Ga105 1.83, Ga81 1.86", "F123": "Ga105 1.92, Ga108 1.97", "H124": "O119 1.08"}, "bader_charges_e": {"Ga105": 2.0, "O119": -1.31, "F123": -0.75, "H124": 0.68, "sum over the atoms from the gas": -0.06}, "gap_eV": {"r²SCAN+rVV10": 1.83, "HSE06-D3(BJ)": 3.01}, "dipole_e_Å": 0.06, "other_bonds_since_the_reactants": "Ga105–O118 and Ga108–F123 formed, and Ga88–O114, O91–Ga105 and O95–Ga105 parted"}]}, "structures": {"about": "Positions in Å of the reacting groups and the atoms that hold them, with the vacuum along +z. The minima and saddles are r²SCAN+rVV10's. The slab is periodic in its plane, so two bonded atoms may be printed a cell apart.", "the path's start": "Ga81 2.96 7.06 12.23; O91 4.32 4.00 12.19; Ga105 3.98 4.72 13.91; Ga108 5.74 7.77 13.66; O118 5.56 5.78 13.72; O119 2.76 6.11 13.82; F121 3.58 3.47 15.07; F123 4.84 7.96 15.18; H124 1.74 5.99 13.98", "the saddle": "Ga81 2.96 7.06 12.20; O91 4.26 4.15 12.36; Ga105 4.29 5.49 14.47; Ga108 5.83 7.85 13.60; O118 5.90 5.92 13.68; O119 2.75 6.26 13.85; F121 4.12 4.36 15.77; F123 4.75 7.50 15.11; H124 1.73 6.03 13.98", "the path's end": "Ga81 2.99 7.02 12.23; O91 4.32 3.88 12.15; Ga105 4.31 5.92 14.89; Ga108 5.85 7.92 13.55; O118 5.75 5.99 13.75; O119 2.80 6.23 13.90; F121 4.18 4.95 16.32; F123 4.79 7.75 15.20; H124 1.75 6.04 14.03"}, "notes_on_the_results": {"doubts": ["At the path's start F123–H124 parted already. No saddle was located for that, and one may lie higher.", "By the path's end, Ga88–O114 parted too. The search didn't ask for that, and the energies include it.", "Another proposed path, which might be lower, came to nothing in DFT. The path has a hump, at which no saddle was found.", "One of the potential's lowest adsorbed complexes reacted as DFT relaxed it, by this step or another, so there may be a way with no barrier.", "On this path Ga105 moves by 2.5 Å and parts from O91 and O95, so the values include pulling it from its site. The molecule may split more easily in another way.", "By the path's start Ga105 has already moved by over 1 Å, with Ga105–O118 formed, and O95–Ga105 parted. No saddle was located for that, and one may lie higher."]}, "run_times": ["search for the lowest product with the learned potential PET-MAD and D3(BJ), 2 runs (122 to 124 atoms): 359 to 560 s each on 16 vCPUs (AMD EPYC).", "r²SCAN+rVV10 relaxation in VASP, with the learned potential PET-MAD choosing the steps, 7 runs (120 to 124 atoms): 767 to 3,270 s each on 32 vCPUs (AMD EPYC, Intel Xeon).", "r²SCAN+rVV10 single point in VASP, after a rough start in RPBE, 10 runs (120 to 124 atoms): 526 to 861 s each on 32 vCPUs (AMD EPYC, Intel Xeon).", "r²SCAN+rVV10 relaxation of a molecule in VASP, with the learned potential PET-MAD choosing the steps (2 atoms): 112 s on 8 vCPUs (AMD EPYC).", "r²SCAN+rVV10 single point of a molecule in VASP, after a rough start in RPBE (2 atoms): 94 s on 8 vCPUs (AMD EPYC).", "relaxations with the learned potential PET-MAD and D3(BJ) (122 atoms): 186 s on 8 vCPUs (Intel Xeon).", "search for the step's paths with the learned potential PET-MAD and D3(BJ) (124 atoms): 1,922 s on 16 vCPUs (Intel Xeon).", "starts for a second search with the learned potential PET-MAD and D3(BJ) (124 atoms): 236 s on 8 vCPUs (Intel Xeon).", "searches for saddles and their ends with a learned potential, and not DFT (124 atoms): 77 s on one shared H100.", "single points on a second search's paths with the learned potential PET-MAD and D3(BJ) (124 atoms): 141 s on 4 vCPUs (Intel Xeon).", "r²SCAN+rVV10 search for saddles and their ends in VASP, with the learned potential PET-MAD choosing the steps (124 atoms): 44,685 s on 32 vCPUs (Intel Xeon).", "rev-vdW-DF2 single point in VASP, after a rough start in RPBE, 5 runs (122 to 124 atoms): 453 to 584 s each on 16 vCPUs (Intel Xeon).", "RPBE single point in VASP, after a rough start in RPBE, 5 runs (122 to 124 atoms): 337 to 520 s each on 16 vCPUs (AMD EPYC, Intel Xeon).", "HSE06-D3(BJ) single point in VASP, after a rough start in RPBE, 5 runs (122 to 124 atoms): 1,323 to 2,082 s each on 32 vCPUs (AMD EPYC, Intel Xeon).", "rev-vdW-DF2 single point of a molecule in VASP, after a rough start in RPBE (2 atoms): 34 s on 8 vCPUs (AMD EPYC).", "RPBE single point of a molecule in VASP, after a rough start in RPBE (2 atoms): 20 s on 8 vCPUs (AMD EPYC).", "HSE06-D3(BJ) single point of a molecule in VASP, after a rough start in RPBE (2 atoms): 30 s on 8 vCPUs (AMD EPYC).", "r²SCAN+rVV10 force constants by finite differences in VASP, 4 runs (122 to 124 atoms): 7,471 to 14,428 s each on 32 vCPUs (AMD EPYC, Intel Xeon).", "r²SCAN+rVV10 force constants by finite differences in VASP (2 atoms): 263 s on 8 vCPUs (AMD EPYC)."]}